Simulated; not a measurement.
{"property": "capture of carriers at a defect's level", "host": "diamond", "formula": "C", "space_group": "Fd-3m", "defect": "Al on a site of C next to S on a site of C", "symbol": "Al_C–S_C", "level": "(+1/0)", "series": ["Capture at the levels of Al_C–S_C in diamond", "Capture at the (+1/0) level of Al_C in diamond, alone and with a neighbouring defect", "Capture at the (+1/0) level of S_C in diamond, alone and with a neighbouring defect"], "method": "Every value is calculated by DFT, and not measured, in our plane-wave PAW DFT code. Each is under its method's name: the screened hybrid HSE06; DD-r²SCAN, which is r²SCAN with a share of 1/ε∞ = 0.173 of unscreened exact exchange; the middle-range hybrid HISS; or plain r²SCAN, whose gap is too narrow. The cell has 216 sites, on r²SCAN's lattice, with a shifted 2×2×2 k-mesh and smooth cutoffs centred on 390 eV (HSE06, DD-r²SCAN, HISS and r²SCAN). Each charge's start came from a search of many sites, shapes and spins in r²SCAN and HSE06, on an earlier build. HSE06 relaxed those starts. To find two states that a downhill path joins, one charge's structure is then given the other charge and relaxed. Each method relaxed both states at those spins, and followed each along the line through the minima, with closed shells kept unpolarised. Lower electronic states were searched for at both minima's structures, and not at the other points. The points take a looser SCF tolerance than the default, which moved a test's energy by under 0.2 meV. Where the carrier leaves its orbital on the defect, the difference of the two curves is extended as a straight line. Levels have Kumagai and Oba's correction (Phys. Rev. B 89, 195205), and count from that method's own band edges. Cross-sections follow Alkauskas, Yan and Van de Walle (Phys. Rev. B 90, 075202), on each method's anharmonic curves. All take HSE06's electron–phonon coupling with the bands within 26 meV of the edge, uncorrected for the cell's charge, and a point charge's Sommerfeld factor at HSE06's harmonic mean mass. That analysis is by our own code. There is no spin–orbit coupling, dispersion term, vibrational entropy or narrowing of the gap by vibrations.", "lab_check": {"result": "This kind missed most of the marks that were set before it was compared with measurements. Only its levels passed. The figures are HSE06's, mostly for Si, Ge and GaN, and no gate oxide or silicon nitride was checked.", "levels": "Passed in HSE06 and DD-r²SCAN, and missed in the other two. 55 of 57 were found, and missed by 0.13 eV on average (10% of the gap), and by up to 0.67. DD-r²SCAN's missed by 0.13, HISS's by 0.18 and r²SCAN's by 0.28. Differences within a host missed by 0.14 eV, which is 90% of their mean size, though those over 0.2 eV had the right sign in 93% of pairs. The only three in oxides (Ga₂O₃ and ZnO) were all about 0.4 eV too shallow (34 to 71% of their depth). HSE06's gaps of GaN and AlN are 8% too narrow, and the other hybrids' 5 to 16% too wide. Oxides' gaps may be further off.", "relaxation_energies": "Missed. 20 were too large by 0.17 eV on average (53% of the measured mean), as an offset and not a factor, and the other hybrids' were larger still. In GaN about 0.07 eV of that comes from how the measured ones are defined. Changes within a host were good to 28%, and those over 0.1 eV had the right sign in 96% of pairs. Ten phonon energies were 37% too low, largely as they leave out the ions beyond the cell.", "light": "Missed. All 16 energies were too low, by 0.45 eV on average (17%; DD-r²SCAN's missed by 12% and HISS's by 11%) and by up to 1.3 in ZnO, though changes over 0.2 eV within a host all had the right sign. Ten widths in GaN were within 11% on average, but their order was unreliable.", "cross_sections": "Missed badly. 30 of 44 got a value. The 16 that release under three times their relaxation energy were off by a median factor of 10, and by up to 10⁵. The other 14 were off by a median factor of about 6,000, and by up to 10¹⁰ or more, nearly all too low, as were all 7 at attractive centres.", "barriers": "Missed. The cross-sections' own had a value for only 11, which missed by 0.02 eV on average, or as much as their size. Of the 16 classical barriers on the curves, 8 were under 0.1 eV, and the rest were 0.12 to 2.3 eV. So a high barrier or a small cross-section here doesn't show that the real capture is slow."}, "known_error": "A random sample, of 69 levels of 25 defects, was repeated in HSE06 in a cell about twice as large, at one k-point. In gaps over 2 eV the levels moved by 0.3% of the gap on average, the relaxation energies by 1.5% of their mean and the barriers by 5% of theirs. In narrower gaps those were 1.3%, 7% and 27%, the last mostly in a few cases. Cross-sections typically moved under twofold, but at worst by over 10⁵ (in Ge). By the later, fuller set of those repeats, about one in nine distances between the minima, and one in seven Huang–Rhys factors, moved by 10% or more. Searching 26 crossings in all coordinates changed their barriers by about 20% of their mean, and lowered 5 by over 0.1 eV. In a small cell, VASP's HSE06 repeated 172 sums of the two relaxation energies to 0.3% of their mean in the wider gaps, and to 0.5% in the narrower. In one more it ended in another electronic state, and was 55% higher. A barrier that rests on an extended curve is rough. Searching 61 defects again, with three times the random moves, found a lower state at 7 of their 183 stable charges (4%).", "definitions": "Q is the mass-weighted distance along the straight line from the higher charge's minimum (x = 0) to the lower's (x = 1). A charge's relaxation energy is its energy at the other's structure above its own minimum. Its phonon energy is from the cell's curvature along Q about that minimum, and its Huang–Rhys factor counts the phonons in its relaxation. A barrier on the curves is the least classical energy at which the two states meet, with the carrier at its band's edge. Tunnelling or a crossing off the line can make a real activation energy far lower, and a repulsive centre's field adds to it. Marcus's is (released − λ)²/4λ, for the mean relaxation energy λ, where the two are within twofold. A capture is inverted if it releases more than the final charge's relaxation energy. Light's energies are vertical ones, between the level and that band's edge. They're given where they lie in the gap and both charges keep the carrier on the defect, and don't show that it glows. A width is at half height, for a Gaussian. It takes one vibration along the line for all those in the cell, and so is narrower than they would give wherever soft and stiff ones both take part. A cross-section is for direct capture by many phonons alone, into one final structure, and is the coefficient over √(3kT/m), with the density-of-states mass. It leaves out capture through excited or hydrogen-like states, other vibrations, Auger capture and light, so a real one can be far larger. The carrier is taken to be in its band, though many oxides trap holes by themselves. A host's atom between the sites, with an empty site beside it, has sometimes just swung aside by about 1 Å, with its bonds whole. A small v is a vacancy.", "notes_with_values_in_HSE06_unless_they_name_another_method": ["Some of these results are doubtful; see the notes after them."], "band_gap_eV": {"HSE06": 5.29, "DD-r²SCAN": 5.59, "HISS": 6.02, "r²SCAN": 4.36}, "level_above_valence_band_eV": {"HSE06": 3.96, "DD-r²SCAN": 4.06, "HISS": 4.36, "r²SCAN": 3.41}, "distance_between_the_minima_u½Å": {"HSE06": 1.94, "DD-r²SCAN": 1.89, "HISS": 1.9, "r²SCAN": 1.75}, "longest_move_of_an_atom_Å": {"HSE06": 0.23, "DD-r²SCAN": 0.22, "HISS": 0.22, "r²SCAN": 0.21}, "states": [{"charge": 1, "net_spin_μB": 0, "structure_in_HSE06": "One S lies on a 4-fold site of C, with 3 C at 1.70 Å and 1 Al at 2.07 Å. One Al lies 0.55 Å from a 4-fold site of C, with 6 C at 1.74 to 2.17 Å and 1 S at 2.07 Å. Those two atoms are 2.07 Å apart.", "relaxation_energy_eV": {"HSE06": 0.99, "DD-r²SCAN": 0.99, "HISS": 1.06, "r²SCAN": 0.84}, "phonon_energy_meV": {"HSE06": 48, "DD-r²SCAN": 49, "HISS": 51, "r²SCAN": 49}, "Huang_Rhys_factor": {"HSE06": 21.0, "DD-r²SCAN": 20.0, "HISS": 21.0, "r²SCAN": 17.0}}, {"charge": 0, "net_spin_μB": 1, "structure_in_HSE06": "One S lies on a 4-fold site of C, with 3 C at 1.71 to 1.72 Å and 1 Al at 2.01 Å. One Al lies 0.31 Å from a 4-fold site of C, with 6 C at 1.74 to 2.33 Å and 1 S at 2.01 Å. Those two atoms are 2.01 Å apart.", "relaxation_energy_eV": {"HSE06": 0.43, "DD-r²SCAN": 0.43, "HISS": 0.54, "r²SCAN": 0.29}, "phonon_energy_meV": {"HSE06": 44, "DD-r²SCAN": 44, "HISS": 48, "r²SCAN": 40}, "Huang_Rhys_factor": {"HSE06": 9.9, "DD-r²SCAN": 9.6, "HISS": 11.0, "r²SCAN": 7.4}}], "electron_capture": {"reaction": "Al_C–S_C(+1) + e⁻ → Al_C–S_C(0)", "centre": "attractive", "energy_released_eV": {"HSE06": 1.34, "DD-r²SCAN": 1.53, "HISS": 1.66, "r²SCAN": 0.95}, "barrier_on_the_curves_eV": {"HSE06": "not found, as too few points count", "DD-r²SCAN": "not found, as too few points count", "HISS": "not found, as too few points count", "r²SCAN": "not found, as the level stops moving"}, "Marcus's_barrier_eV": {"HISS": 0.23}, "emitted_light_eV": {"HSE06": 0.9, "DD-r²SCAN": 1.1, "HISS": 1.12, "r²SCAN": 0.66}, "its_width_at_0_K_eV": {"HSE06": 0.15, "DD-r²SCAN": 0.16, "HISS": 0.17}, "absorbed_light_that_frees_the_carrier_eV": {"HSE06": 2.33, "DD-r²SCAN": 2.52, "HISS": 2.72, "r²SCAN": 1.79}, "no_cross_section": "The curves give none."}, "hole_capture": {"reaction": "Al_C–S_C(0) + h⁺ → Al_C–S_C(+1)", "centre": "neutral", "energy_released_eV": {"HSE06": 3.96, "DD-r²SCAN": 4.06, "HISS": 4.36, "r²SCAN": 3.41}, "barrier_on_the_curves_eV": {"HSE06": "over 2.5", "DD-r²SCAN": "over 2.5", "HISS": "over 2.5", "r²SCAN": "over 2.5"}, "Marcus's_barrier_eV": {"HISS": "over 2.5"}, "emitted_light_eV": {"HSE06": 2.97, "DD-r²SCAN": 3.07, "HISS": 3.3, "r²SCAN": 2.57}, "its_width_at_0_K_eV": {"HSE06": 0.51, "DD-r²SCAN": 0.53, "HISS": 0.54, "r²SCAN": 0.51}, "absorbed_light_that_frees_the_carrier_eV": {"HSE06": 4.39, "DD-r²SCAN": 4.49, "HISS": 4.9, "r²SCAN": 3.7}, "doubts_on_the_cross_section": "In HSE06 the capture releases over three times its relaxation energy, where one vibration gives far too little, and other routes usually take over.", "direct_multiphonon_cross_section_at_300_K_cm²": {"HSE06": "under 1e-24", "DD-r²SCAN": "under 1e-24", "HISS": "under 1e-24", "r²SCAN": "under 1e-24"}, "in_HSE06": {"coupling_eV_per_u½Å": 0.026, "coupling_taken_at": "Al_C–S_C(+1)", "Sommerfeld_factor_at_300_K": 1.0}}, "agreement_between_methods": {"the_level_lies": {"in the gap's upper half": "HSE06, DD-r²SCAN, HISS and r²SCAN"}, "the_electron's_capture_is": {"inverted": "HSE06, DD-r²SCAN, HISS and r²SCAN"}, "the_hole's_capture_is": {"inverted": "HSE06, DD-r²SCAN, HISS and r²SCAN"}, "range_of_λ_among_the_hybrids_as_percent_of_its_mean": 12}, "atoms_in_HSE06": {"orbital_that_takes_the_carrier": "By Löwdin's projections at x = 0.5 and one k-point, which can make like atoms differ, it has 29% on S1 (mostly p), 14% on C3 (mostly p) and 14% on C1 (mostly p), and 6% on the half of the atoms that is furthest from the defect.", "bonds_and_near_distances_that_change_most_Å_from_+1_to_0": ["C9–Al1 2.171 → 2.332", "C7–Al1 2.171 → 2.332", "C8–Al1 2.171 → 2.332", "C3–C10 1.543 → 1.479", "C1–C11 1.543 → 1.479", "S1–Al1 2.068 → 2.012"], "columns": "atom | place at x = 0, in Å from the defect's middle | move to x = 1, in Å | moments at x = 0 and 1, in μB", "nearest_atoms": ["S1 | -0.60 0.60 -0.60 | -0.05 0.05 -0.19 | 0.00 0.32", "Al1 | 0.60 -0.60 0.60 | -0.13 0.13 -0.14 | 0.00 0.01", "C1 | -1.59 -0.36 -1.59 | -0.11 -0.09 0.01 | 0.00 0.15", "C2 | -1.59 1.59 0.36 | 0.01 -0.01 -0.04 | 0.00 0.00", "C3 | 0.36 1.59 -1.59 | 0.09 0.11 0.01 | 0.00 0.15", "C4 | 1.31 -1.31 -0.81 | 0.01 -0.01 0.03 | 0.00 0.01", "C5 | -0.81 -1.31 1.31 | 0.02 -0.01 0.00 | 0.00 0.00", "C6 | 1.31 0.81 1.31 | 0.01 -0.02 0.00 | 0.00 0.00", "C7 | 2.11 -0.23 2.11 | -0.01 -0.01 -0.01 | 0.00 0.00", "C8 | 0.23 -2.11 2.11 | 0.01 0.01 -0.01 | 0.00 0.00", "C9 | 2.11 -2.11 0.23 | 0.00 0.00 0.01 | 0.00 0.00", "C10 | 1.21 2.43 -0.60 | 0.04 0.04 0.00 | 0.00 0.03", "C11 | -2.43 -1.21 -0.60 | -0.04 -0.04 0.00 | 0.00 0.03"]}, "curves_in_HSE06": {"columns": "x | Q in u½Å | the cell's energy in eV above its own minimum, of Al_C–S_C(+1) | of Al_C–S_C(0). Brackets mark a point that the curve leaves out, as one charge's electrons are changing their state there or before it, and a dash one that wasn't obtained.", "points": ["-1.51 | -2.93 | 2.610 | –", "-1.12 | -2.18 | 1.410 | –", "-0.75 | -1.45 | 0.609 | –", "-0.37 | -0.72 | 0.146 | (0.477)", "0.00 | 0.00 | 0.000 | 0.434", "0.25 | 0.48 | 0.064 | 0.300", "0.50 | 0.97 | 0.253 | 0.166", "0.75 | 1.45 | 0.562 | 0.048", "1.00 | 1.94 | 0.988 | 0.000", "1.44 | 2.78 | 2.000 | 0.187", "1.77 | 3.43 | 2.993 | 0.620", "2.13 | 4.13 | 4.277 | 1.412", "2.51 | 4.86 | 5.835 | 2.609"]}, "host_crystal": {"primitive_cell_Å": ["0.0000 1.7799 -1.7799", "-1.7799 -1.7799 0.0000", "0.0000 1.7799 1.7799"], "supercell_matrix": [[-3, 0, 3], [-3, 0, -3], [-3, -6, -3]], "nearest_image_Å": 10.7, "means_over_directions_in_r²SCAN": {"optical_permittivity": 5.78, "static_permittivity": 5.78}, "masses_of_one_band_and_valley_in_HSE06": {"electron": {"density_of_states": 0.48, "harmonic_mean": 0.37}, "hole": {"density_of_states": 0.61, "harmonic_mean": 0.33}}}, "notes_on_the_results": {"notes_with_values_in_HSE06_unless_they_name_another_method": ["In r²SCAN the level stops moving along the line before it reaches the conduction band. An excited state, which an extended curve may follow, or other motions could still take it there, so this doesn't show that electrons are captured slowly.", "In r²SCAN the carrier changes its orbital on the defect between the minima. The curves keep to one orbital, so barriers beyond that change are less sure."]}, "run_times": ["HSE06 relaxation and search for lower electronic states in our DFT code, 3 runs (216 atoms): 20 to 24 s each on one H100.", "HSE06 in our DFT code: both charges' relaxations, the points of both curves, and the searches for lower electronic states (216 atoms): 225 s on one H100.", "HSE06 relaxation of the perfect supercell, and band edges in the primitive cell, in our DFT code (216 atoms): 9 s on one H200.", "HSE06 electron–phonon couplings with the band edges in our DFT code (216 atoms): 114 s on one H100.", "DD-r²SCAN in our DFT code: both charges' relaxations, the points of both curves, and the searches for lower electronic states (216 atoms): 218 s on one H100.", "DD-r²SCAN relaxation of the perfect supercell, and band edges in the primitive cell, in our DFT code (216 atoms): 15 s on one H200.", "HISS in our DFT code: both charges' relaxations, the points of both curves, and the searches for lower electronic states (216 atoms): 281 s on one H100.", "HISS relaxation of the perfect supercell, and band edges in the primitive cell, in our DFT code (216 atoms): 27 s on one H200.", "r²SCAN in our DFT code: both charges' relaxations, the points of both curves, and the searches for lower electronic states (216 atoms): 1,201 s on 32 vCPUs (Intel Xeon Platinum 8488C).", "r²SCAN relaxation of the perfect supercell, and band edges in the primitive cell, in our DFT code (216 atoms): 27 s on 32 vCPUs (Intel Xeon)."]}